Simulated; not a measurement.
{"formula": "Zn4(P2Se6)3", "space_group": "C2/m", "property": "refractive index and optical absorption", "method": {"name": "r²SCAN+rVV10 by independent particles, moved to HSE06's gap, without excitons, local fields, phonons or spin–orbit coupling", "program": "dft", "known_error": "In our tests on 54 crystals with direct gaps over 1.2 eV, it missed the refractive index measured below the gap by 3% on average, while Abbe numbers were about a quarter too high, and absorption near the edge was often only half the measured."}, "notes": ["Local fields would lower the index and the absorption most for light polarised perpendicular to its layers. In our tests on four layered semiconductors, that index less the one within the layers was 0.2 to 0.6 too high, so a large birefringence may be half the real one, and a small one many times too small or of the wrong sign.", "The onsets share the error of HSE06's gap. In our tests on 150 semiconductors to which it gave 1 to 4 eV, HSE06 missed the measured gap by 0.3 eV on average, and was up to about 1 eV too narrow in ionic ones.", "Coordinates of k are in the reciprocal axes of the conventional cell."], "caution": "Some of these results are doubtful; see the notes after them.", "values": {"refractive_index_at_long_wavelengths": 2.57, "electronic_permittivity": 6.63, "refractive_index_at_589_nm": 2.87, "refractive_index_at_589_nm_by_polarisation": {"at 43° from c": 2.72, "at 37° from a": 2.9, "along b": 2.98}, "birefringence_at_long_wavelengths": 0.183, "birefringence_at_589_nm": 0.26, "abbe_number": null, "onset_of_direct_absorption_at_1_per_μm_eV": 2.16, "onset_above_band_gap_eV": 0.42, "onset_of_direct_absorption_at_10_per_μm_eV": 2.89, "direct_absorption_at_589_nm_per_μm": 0.41, "efficiency_of_an_ideal_solar_cell_0.5_μm_thick_by_direct_absorption_percent": 15.7}, "structure": {"cell": {"a": 19.1, "b": 11.138, "c": 6.776, "beta": 95.94}, "sites": [["Zn", "8j", 0.1258, 0.174, 0.1812], ["P", "4i", 0.0235, 0, 0.8544], ["P", "4i", 0.2794, 0, 0.1279], ["P", "4i", 0.3754, 0, 0.7873], ["Se", "4i", 0.0751, 0, 0.352], ["Se", "4i", 0.2553, 0, 0.7879], ["Se", "4i", 0.3983, 0, 0.1258], ["Se", "8j", 0.0817, 0.1665, 0.8301], ["Se", "8j", 0.0809, 0.3469, 0.3526], ["Se", "8j", 0.2525, 0.1676, 0.266]], "relaxed_in": "r²SCAN+rVV10", "starting_structure": "a guess, made by putting other elements into another crystal's structure, and relaxing or resizing it with learned potentials"}, "ground_state": {"method": "r²SCAN+rVV10", "program": "dft", "energy_above_hull_meV_per_atom": 9, "magnetic_order": "none"}, "notes_on_the_results": {"notes": ["Every transition is moved up by 0.65 eV, which makes the least direct gap 1.82 eV, as in HSE06. The band gap in HSE06 is 1.74 eV, and without phonons nothing is absorbed between the two.", "The transition across r²SCAN+rVV10's least direct gap, at a point near k = (0.22, 0, 0.04), is forbidden or nearly so: its Kane energy 2|p|²/m is under 0.01 eV. The first transition at that point whose mean Kane energy is 1 eV or more lies 1.09 eV higher.", "Direct absorption that is under 1 per μm, but can still matter in a thick piece, begins at the least direct gap of 1.82 eV.", "Some polarisation reaches 1 per μm at 2.12 eV, and at 2.25 eV all of them do, a spread of 0.13 eV. The first polarisation lies along b and the last at 14° from c, 90° apart.", "Up to 9 eV, the mean ε₂, smoothed by 0.1 eV, has peaks of 8.6 at 5.1 eV and 8.0 at 7.9 eV.", "Light of 589 nm lies above the direct gap, so the index there is the real part of a complex one, which we haven't tested and which can change fast with the wavelength. The mean index rises by 0.2391 from 656 to 486 nm, for an Abbe number of 7.8, which doesn't count, since the crystal absorbs at or near those wavelengths.", "Sunlight (AM1.5G) offers 21.4 mA/cm² above the band gap of 1.74 eV, of which a film 500 nm thick on a mirror, with no reflection at its front, absorbs 12.0 by direct transitions. With only the radiative loss of a perfect absorber with that gap, a film's efficiency would be 15.7%.", "The remaining notes are on the crystal's structure and ground state.", "At its size, the gap in r²SCAN+rVV10 is typically 20 to 40% too narrow, by our tests, and can be under half the real one."]}, "run_times": {"this_property": ["HSE06 single point with band energies (28 atoms, 12 k-points, bands at 4 k-points): 58 s on 32 vCPUs (Intel Xeon).", "r²SCAN+rVV10 single point with independent-particle optics (28 atoms, 30 k-points, 15-point k-mesh for the optics, 313 bands, k·p interpolation between the k-points): 50 s on 16 vCPUs (Intel Xeon).", "r²SCAN+rVV10 single point with independent-particle optics (28 atoms, 30 k-points, 1 k-point for the optics, 42 empty bands): 25 s on 16 vCPUs (AMD EPYC).", "Together these used 51 vCPU-minutes."]}}